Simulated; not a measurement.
{"formula": "Cd2Si2AsP3", "space_group": "C2", "property": "point defect", "of": {"defect": "O on P's site", "site": ["P", "4c", 0.2497, 0.2394, 0.2969]}, "method": {"name": "HSE06 supercell at one k-point, with the atoms held where r²SCAN left them after a search in PBEsol, and corrected for its size", "program": "VASP 6.6.1, with our DFT code for the band gap and the permittivities, and pydefect 0.10.1 for the correction", "known_error": "Twenty donors' levels were 0.13 eV from measured ones on average, but the eight deeper than 0.1 eV were 0.3 off and the worst 1.2."}, "notes": ["Only the nearest neighbours are listed, so longer bonds may be left out.", "The remaining notes are on the crystal's structure and ground state.", "The gap in r²SCAN is typically 20 to 30% too narrow, by our tests."], "values": {"host_band_gap_eV": 1.91, "stable_charges": [1, -1], "transition_levels": [{"charges": "+1/-1", "above_valence_band_eV": 1.56, "below_conduction_band_eV": 0.35}]}, "structure": {"cell": {"a": 12.007, "b": 5.73, "c": 5.77, "beta": 118.15}, "sites": [["Cd", "4c", 0.1289, 0, 0.8713], ["Si", "4c", 0.1271, 0.4871, 0.3822], ["As", "2a", 0, 0.7016, 0], ["P", "2b", 0, 0.2861, 0.5], ["P", "4c", 0.2497, 0.2394, 0.2969]], "relaxed_in": "r²SCAN", "starting_structure": "a calculated one from the Open Quantum Materials Database"}, "ground_state": {"method": "r²SCAN", "program": "our DFT code", "energy_above_hull_meV_per_atom": 3, "magnetic_order": "none"}, "notes_on_the_results": {"notes": ["Charges from +1 to −3 were calculated, in a supercell of 48 atoms whose images lie 10.5 Å apart. There, at one mean-value k-point, away from Γ, VASP relaxed 20 defect structures with PBEsol, and then, with r²SCAN, the best at each charge that the defect held. A relaxation stops, often at its first step in the second functional, once it is predicted to gain under 4 meV more in the first or 8 meV in the second, and that gain is counted. One that runs out of steps may have up to 50 meV left. The size correction (after Kumagai and Oba) uses a static permittivity of 12.1 to 12.8 by axis. Of two sites it is on the one that is lowest at a charge of +1, by 0.06 eV in PBEsol. Its other charges were started only there, and on another site its levels may differ.", "VASP then ran HSE06 on four of the defect's structures and on the perfect cell, with the atoms held. Those are the states that were stable in r²SCAN or might become so, and the hybrid hasn't tested any other charge. The valence-band top is the perfect cell's highest level, moved by r²SCAN's step from its k-point to the true top, and the gap of 1.9 eV is HSE06's by our DFT code.", "As the Fermi level rises through the gap, the defect's charge goes from +1 to −1. (+1/−1) lies 1.56 eV above the valence-band top and 0.35 eV below the conduction-band bottom. It takes more than one electron at once (negative U), and there the charge 0 lies 0.15 eV higher.", "Counting from the valence-band top, the study from r²SCAN's energies, in the same gap, has (+1/−1) at 1.47 eV.", "At a charge of +1, it has 2 Si at 1.70 Å, where P had 2 Si at 2.26 Å and 2 Cd at 2.58 Å (of which 2 Cd are now 3.50 to 3.56 Å away), and lies 0.8 Å off the site. At a charge of −1, it has 2 Si at 1.65 to 1.72 Å, where P had 2 Si at 2.26 Å and 2 Cd at 2.58 Å (of which 2 Cd are now 3.14 to 3.45 Å away), and lies 1.0 Å off the site, and one Si atom has moved 0.9 Å towards the defect's site."]}, "run_times": {"this_property": ["Our DFT code, r²SCAN single point (8 atoms, 60 k-points): 8 s on 4 vCPUs (AMD EPYC).", "Our DFT code, HSE06 single point with band energies (8 atoms, 60 k-points, bands at 5 k-points): 96 s on 16 vCPUs (AMD EPYC).", "Our DFT code, r²SCAN single point with band energies (8 atoms, 5×5×5 k-mesh, bands at 4 k-points): 11 s on 4 vCPUs (AMD EPYC).", "Our DFT code, r²SCAN DFPT Γ-point phonons, permittivity and Born charges with their ground state (8 atoms, 96 k-points, further k-points of its own for the field's response): 45 s on 16 vCPUs (AMD EPYC).", "pydefect, finite-size charge corrections, 28 runs: 2 to 4 s each on 4 vCPUs, summing to 63 s.", "Its runs, timed or not, include those on the perfect crystal, and the semilocal search for the defect's structures."]}}